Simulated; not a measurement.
{"formula": "Na3GdI6", "space_group": "C2", "property": "magnetic ground state among collinear orders", "method": {"name": "r²SCAN+rVV10", "program": "dft", "known_error": "On compounds whose moments are Gd's in our tests, it told rightly whether a magnet has a net moment or is an antiferromagnet in 74 of 88, and gave a net moment to 14 of the 68 antiferromagnets. Its competing phases and elements may have used any of our builds. Put on one zero, their energies agreed within 0.13 meV per atom in nine of ten, but about one magnetic run in fifty ended in another state."}, "notes": ["The moments are spins alone, and a site's is that within a sphere whose radius is about 0.4 of its atom's shortest bond.", "The values with spin–orbit coupling rest on a further run, with no atom moved and the spins started along c. All the others leave it out.", "The gap of a halide in r²SCAN+rVV10 is typically 25 to 35% too narrow, by our tests.", "With spin–orbit coupling a gap in r²SCAN+rVV10 is usually too narrow, so it needn't be nearer the real one than the gap without."], "caution": "Some of these results are doubtful; see the notes after them.", "structure": {"cell": {"a": 7.767, "b": 13.395, "c": 7.705, "beta": 110}, "sites": [["Na", "2a", 0, 0, 0], ["Na", "2a", 0, 0.3352, 0], ["Na", "2b", 0, 0.8376, 0.5], ["Gd", "2a", 0, 0.6669, 0], ["I", "4c", 0.2395, 0.6677, 0.7562], ["I", "4c", 0.2445, 0.8277, 0.2482], ["I", "4c", 0.2447, 0.5069, 0.2476]], "relaxed_in": "r²SCAN+rVV10", "starting_structure": "a calculated one from the Materials Project"}, "values": {"magnetic_order": "ferromagnetic", "kind_of_order_is_decided_in_this_method": false, "net_moment_μB_per_formula_unit": 7.0, "magnetisation_T": 0.22, "site_moments_μB": {"Gd": 7.01}, "with_spin_orbit": {"sizes_of_spin_moments_μB": {"Gd": 6.98}, "net_spin_moment_μB_per_formula_unit": 6.98}, "without_it_on_the_same_k_points": {"sizes_of_spin_moments_μB": {"Gd": 7.01}, "net_spin_moment_μB_per_formula_unit": 7.0}, "list_of_orders": [{"order": "spins opposed in all of the Gd–Gd pairs at 7.71 Å and all at 7.74 Å", "energy_meV_per_magnetic_atom": -0.1}, {"order": "spins opposed in none of the Gd–Gd pairs at 7.71 Å and half at 7.74 Å", "energy_meV_per_magnetic_atom": 0.0}, {"order": "spins opposed in all of the Gd–Gd pairs at 7.71 Å and none at 7.74 Å", "energy_meV_per_magnetic_atom": 0.0}, {"order": "spins opposed in all of the Gd–Gd pairs at 7.71 Å and half at 7.74 Å", "energy_meV_per_magnetic_atom": 0.0}, {"order": "parallel spins", "energy_meV_per_magnetic_atom": 0}]}, "ground_state": {"method": "r²SCAN+rVV10", "program": "dft", "energy_above_hull_meV_per_atom": 8}, "notes_on_the_results": {"notes": ["By their coarse meshes of k-points, the list's energies can be several meV off.", "The magnetic order is undecided, since the lowest states are too close to rank with confidence. One of them has opposed spins and no net moment, and the values are for another. The spins lie 7.7 Å or more apart and hardly couple, so they would be paramagnetic at all but the lowest temperatures.", "No state is clearly lower than this one, of those found from six collinear starts. The list's distances and energies, per Gd, are from rougher runs with fewer k-points, on the structure relaxed from parallel spins. With the full k-points, and relaxed only where that promised a gain, the best other state lies 0.1 meV per Gd lower. That is so slight that parallel spins are shown by convention. The list leaves out further states, from 0.0 up."]}}